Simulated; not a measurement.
{"series": "desorption of a radical, as the crystal changes (reaction: Cl* → Cl(g); face: (001)-2×1; cover of the other sites: H; other atom's group: H)", "what_changes": "the crystal", "about": "These values are gathered from the members' own records, and the series may have further members that aren't given here. A pair of members is compared in the methods that have both. The methods disagree on it if two put it in opposite orders, each by more than any stated margin, and it's otherwise too close to tell if one is within that margin. Signs are counted likewise. A percentage is null where the mean size is within the margin. Agreement between methods doesn't show that they're right.", "quantities": [{"quantity": "the desorption energy, in eV", "methods_and_checks": ["Plane-wave PAW DFT on slabs in the DFT code, with no zero-point terms. A learned potential proposed the structures, r²SCAN+rVV10 converged them, and any other method is a single point on those. Too few measurements were found to check this sort of step. Against the measured barrier to methyl's desorption from GaAs(001), whose face and coverage needn't be ours, r²SCAN+rVV10 was 0.37 eV too low (19% of its size). On the same structures the error was 0.26 eV (13%) in HSE06-D3(BJ), 0.36 eV (18%) in rev-vdW-DF2, 0.74 eV (38%) in RPBE. RPBE has no dispersion term, so can put a state that dispersion binds, as it does a large adsorbed molecule, far too high. The methods' agreement is therefore also counted without it."], "members": [{"member": "3C-SiC, at a surface Si atom", "r²SCAN+rVV10": 4.5, "HSE06-D3(BJ)": 4.63, "rev-vdW-DF2": 4.45, "RPBE": 3.97, "ωB97M-V": 4.72}, {"member": "diamond, at a surface C atom", "r²SCAN+rVV10": 3.92, "HSE06-D3(BJ)": 4.01, "rev-vdW-DF2": 4.05, "RPBE": 3.4, "ωB97M-V": 4.17}], "agreement": {"margin": 0.03, "all methods but RPBE": {"on_each_member's_sign": {"agree": 2, "disagree": 0}, "on_each_pair's_order": {"agree": 1, "disagree": 0}}, "all methods": {"on_each_member's_sign": {"agree": 2, "disagree": 0}, "on_each_pair's_order": {"agree": 1, "disagree": 0}}, "HSE06-D3(BJ) against r²SCAN+rVV10": {"on_each_member's_sign": {"agree": 2, "disagree": 0}, "on_each_pair's_order": {"agree": 1, "disagree": 0}, "mean_difference": 0.11, "mean_absolute_difference_as_percent_of_the_mean_size": 2.6, "mean_absolute_difference_in_changes_between_members_as_percent_of_their_mean_size": 6.9}, "rev-vdW-DF2 against r²SCAN+rVV10": {"on_each_member's_sign": {"agree": 2, "disagree": 0}, "on_each_pair's_order": {"agree": 1, "disagree": 0}, "mean_difference": 0.04, "mean_absolute_difference_as_percent_of_the_mean_size": 2.1, "mean_absolute_difference_in_changes_between_members_as_percent_of_their_mean_size": 31.0}, "ωB97M-V against r²SCAN+rVV10": {"on_each_member's_sign": {"agree": 2, "disagree": 0}, "on_each_pair's_order": {"agree": 1, "disagree": 0}, "mean_difference": 0.235, "mean_absolute_difference_as_percent_of_the_mean_size": 5.6, "mean_absolute_difference_in_changes_between_members_as_percent_of_their_mean_size": 5.2}, "RPBE against r²SCAN+rVV10": {"on_each_member's_sign": {"agree": 2, "disagree": 0}, "on_each_pair's_order": {"agree": 1, "disagree": 0}, "mean_difference": -0.525, "mean_absolute_difference_as_percent_of_the_mean_size": 12.5, "mean_absolute_difference_in_changes_between_members_as_percent_of_their_mean_size": 1.7}}}]}